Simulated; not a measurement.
{"formula": "C10H8N2O2", "space_group": "C2/c", "property": "orbital make-up of the electronic states", "method": {"name": "r²SCAN+rVV10, with Löwdin's projections of the states", "program": "our DFT code", "known_error": "In our tests on 61 crystals, our DFT code and VASP agreed within 0.05 eV on a centre and 1 point on a share nine times in ten, but another choice of orbitals often changes a share by 10 to 60% of itself, and typically moves a centre by 0.1 eV, or by 0.3 for an early metal's d and 0.7 for a metal's p."}, "notes": ["Our DFT code projects the states on free atoms' orbitals, made orthogonal by Löwdin's method, and our own script averages over energy, so counts and shares are approximate.", "A shell's centre is the mean energy of the middle 80% of its filled states, over all its element's atoms, and its marks are the means around their 10% and 90% points. Its count includes its share of the bonds, so a formally empty shell has one too.", "Energies are from the valence-band top, and states are counted down to −12 eV. A shell may have gaps between its marks, so its centre is a mean and needn't be a level. Weight in a distant band can pull a mark far out, and the centre too.", "The shares of the highest filled and the lowest empty state are means over any states that are degenerate with them. Those within 0.3 eV can differ, since a flatter band nearby can outweigh that state.", "The rest of the states lies in shells that aren't named, such as most elements' outer s, or in no orbital, as between the atoms.", "The remaining notes are on the crystal's structure and ground state.", "In a crystal of molecules, the gap in r²SCAN+rVV10 was typically 35 to 45% narrower than by G₀W₀ in our tests."], "caution": "Some of these results are doubtful; see the notes after them.", "values": {"filled_shells": {"C 2p": {"electrons_per_atom": 2.8, "centre_eV": -5.19, "lower_mark_eV": -9.7, "upper_mark_eV": -1.3}, "H 1s": {"electrons_per_atom": 0.7, "centre_eV": -6.16, "lower_mark_eV": -10.0, "upper_mark_eV": -4.0}, "O 2p": {"electrons_per_atom": 4.5, "centre_eV": -2.48, "lower_mark_eV": -7.3, "upper_mark_eV": -0.2}, "N 2p": {"electrons_per_atom": 2.4, "centre_eV": -6.99, "lower_mark_eV": -11.0, "upper_mark_eV": -3.4}}, "shares_within_0.3_eV_of_the_valence_band_top_percent": {"O 2p": 54, "C 2p": 39, "N 2p": 5, "the rest": 1}, "shares_within_0.3_eV_of_the_conduction_band_bottom_percent": {"C 2p": 60, "N 2p": 22, "O 2p": 13, "H 1s": 1, "the rest": 5}, "shares_of_the_highest_filled_state_percent": {"O 2p": 54, "C 2p": 37, "N 2p": 7, "the rest": 2}, "shares_of_the_lowest_empty_state_percent": {"C 2p": 61, "N 2p": 21, "O 2p": 12, "H 1s": 1, "the rest": 5}}, "structure": {"cell": {"a": 12.314, "b": 5.367, "c": 12.236, "beta": 107.22}, "sites": [["C", "8f", 0.0377, 0.0074, 0.2137], ["C", "8f", 0.0954, 0.2089, 0.0684], ["C", "8f", 0.1137, 0.1845, 0.7163], ["C", "8f", 0.1746, 0.0246, 0.0731], ["C", "8f", 0.1845, 0.1765, 0.6469], ["H", "8f", 0.0793, 0.3653, 0.0094], ["H", "8f", 0.115, 0.3387, 0.7739], ["H", "8f", 0.2279, 0.0369, 0.017], ["H", "8f", 0.2468, 0.3208, 0.6508], ["O", "8f", 0.0518, 0.3642, 0.3726], ["N", "8f", 0.0263, 0.1995, 0.1371]], "relaxed_in": "r²SCAN+rVV10", "starting_structure": "a measured one from the Crystallography Open Database"}, "ground_state": {"method": "r²SCAN+rVV10", "program": "our DFT code", "energy_above_hull_meV_per_atom": 383, "magnetic_order": "none"}, "notes_on_the_results": {"notes": ["What a shell has below the lowest energy that is counted, as in the 2s bands of N, O and F, is left out, so its count can be short. That limit may run through a band here, so the marks and centres of N 2p may depend on it.", "The remaining notes are on the crystal's structure and ground state.", "Its volume ends 6% smaller than in the measured structure from which it began. The calculation leaves out thermal and zero-point expansion."]}, "run_times": {"this_property": ["Our DFT code, r²SCAN+rVV10 single point with density of states (44 atoms, 75 k-points, 720-point k-mesh for the density of states): 1.9 min on 16 vCPUs (Intel Xeon)."]}}